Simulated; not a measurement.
{"formula": "RhAgZn6", "space_group": "Pmm2", "property": "plasma frequency and Fermi velocity", "method": {"name": "r²SCAN", "program": "The DFT code and BoltzTraP2 26.3.1", "known_error": "In our tests on 28 metals, its plasma frequencies missed the measured ones by 13% in the median and were mostly too high, most of all in the magnets Fe and FeSn, at 1.7 and 2.6 times the measured."}, "notes": ["BoltzTraP2 interpolated the bands from 728 irreducible k-points. The sums over the Fermi surface are at 300 K, without spin–orbit coupling. The plasma frequency is Drude's, unscreened. All electrons are taken to have one mean free path λ, which isn't calculated. Correlations that make electrons heavier are left out."], "values": {"plasma_frequency_eV": 6.28, "rms_fermi_velocity_1e5_m_per_s": 8.69, "resistivity_times_mean_free_path_1e-16_ohm_m2": 11.4, "lowest_plasma_frequency_eV": 4.99, "highest_plasma_frequency_eV": 7.81, "resistivity_times_mean_free_path_along_best_axis_1e-16_ohm_m2": 7.87, "resistivity_times_mean_free_path_along_worst_axis_1e-16_ohm_m2": 16.4}, "structure": {"cell": {"a": 4.33, "b": 5.362, "c": 4.855}, "sites": [["Rh", "1a", 0, 0, 0], ["Ag", "1d", 0.5, 0.5, 0.3151], ["Zn", "1b", 0, 0.5, -0.0152], ["Zn", "1c", 0.5, 0, 0.3047], ["Zn", "2g", 0, 0.2374, 0.5011], ["Zn", "2h", 0.5, 0.2445, 0.8192]], "relaxed_in": "r²SCAN", "starting_structure": "a calculated one from the Open Quantum Materials Database"}, "ground_state": {"method": "r²SCAN", "program": "dft", "energy_above_hull_meV_per_atom": 39, "magnetic_order": "none"}, "notes_on_the_results": {"notes": ["The plasma frequency is 7.81 eV along a, 5.71 along c and 4.99 along b, with a root mean square of 6.28. On their own k-mesh, these sums have 0.28 states per eV and atom at the Fermi level.", "The resistivity times λ is 7.87 × 10⁻¹⁶ Ω m² along a, 13.3 along c and 16.4 along b, with a harmonic mean of 11.4."]}, "run_times": {"this_property": ["r²SCAN single point with band energies (8 atoms, 420 k-points, bands at 128 k-points): 25 s on 4 vCPUs (AMD EPYC).", "r²SCAN single point with band energies, 4 runs (8 atoms, 420 k-points): from 14 s (bands at 300 k-points) to 21 s (bands at 728 k-points) on 16 vCPUs (AMD EPYC), summing to 68 s.", "BoltzTraP2, band interpolation and Boltzmann transport, 3 runs (8 atoms, 4 bands): from 10 s (300 irreducible k-points) to 13 s (728 irreducible k-points) on 4 vCPUs (AMD EPYC), summing to 35 s.", "Together these used 22 vCPU-minutes."]}}